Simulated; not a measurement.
{"formula": "KLiReBr6", "space_group": "P-31c", "property": "relaxed structure and formation energy", "method": {"name": "r²SCAN+rVV10", "program": "dft"}, "notes": ["A learned potential took the relaxation's first steps, and DFT finished it. No distortion of lower symmetry was looked for, except any that an order of spins or orbitals brings, so the crystal may be unstable against one.", "The values with spin–orbit coupling rest on a further run, with no atom moved and the spins started along c. All the others leave it out.", "The hull is built from a list of measured and predicted phases of these elements, in the same method. Most of those were relaxed by a learned potential and then loosely by DFT, which in a few left the potential's cell as it was.", "In our tests the cohesive energies of 22 transition metals missed by 0.4 eV per atom on average, and a compound carries its elements' errors in proportion.", "The formation energy is relative to bcc K, bcc Li, hcp Re and solid Br₂.", "Our list of phases has no other structure of this formula, so none was compared.", "Its gap is called direct or indirect in the zone of the magnetic cell, which is twice as large as the crystal's primitive cell and folds its bands.", "Without a U, the gap in r²SCAN+rVV10 of a compound with moments on an open d shell can be several times too narrow.", "With spin–orbit coupling a gap in r²SCAN+rVV10 is usually too narrow, so it needn't be nearer the real one than the gap without.", "The magnetic orders were compared without spin–orbit coupling, which is strong on Re, and can change which is lowest.", "r²SCAN+rVV10 can choose the wrong magnetic order, or give one to a crystal that really has none."], "caution": "Some of these results are doubtful; see the notes after them.", "values": {"formation_energy_eV_per_atom": -1.052, "energy_above_hull_meV_per_atom": 49, "cohesive_energy_eV_per_atom": 3.21, "band_gap_eV": 1.88, "gap_is_direct": false, "least_direct_gap_eV": 1.91, "density_g_per_cm3": 4.27, "volume_Å3_per_atom": 30.78, "magnetic_order": "antiferromagnetic", "kind_of_order_is_decided_in_this_method": true, "net_moment_μB_per_formula_unit": 0.0, "formation_energy_with_spin_orbit_eV_per_atom": -1.042, "band_gap_with_spin_orbit_eV": 1.63, "dimensions_of_bonding": 3, "is_polar": false, "nearest_neighbours_Å": {"Re–Br": 2.52, "Li–Br": 2.69, "K–Br": 3.2}, "neighbours": {"K": "6 Br at 3.20 Å [KBr₆ octahedron, angles 84 to 96°]", "Li": "6 Br at 2.69 Å [LiBr₆ octahedron, angles 79 to 95°]", "Re": "6 Br at 2.52 Å [ReBr₆ octahedron, angles 86 to 95°]", "Br": "1 Re at 2.52 Å, 1 Li at 2.69 Å and 1 K at 3.20 Å"}, "shortest_distances_of_other_pairs_Å": {"Li–Re": 3.91}, "lowest_mixture_of_other_formulas": [{"formula": "Li2ReBr6", "space_group": "P-31m", "share_of_atoms": 0.5, "formation_energy_eV_per_atom": -1.023, "structure_is_from": "our own calculations"}, {"formula": "K2ReBr6", "space_group": "C2/m", "share_of_atoms": 0.5, "formation_energy_eV_per_atom": -1.178, "structure_is_from": "OQMD"}], "energy_above_that_mixture_meV_per_atom": 49}, "structure": {"cell": {"a": 6.773, "c": 13.948}, "sites": [["K", "2b", 0, 0, 0], ["Li", "2c", "1/3", "2/3", 0.25], ["Re", "2d", "2/3", "1/3", 0.25], ["Br", "12i", 0.0195, 0.376, 0.6451]], "relaxed_in": "r²SCAN+rVV10", "before_relaxation": {"source": "a calculated one from the Alexandria database", "space_group": "P-31c", "cell": {"a": 6.913, "c": 14.52}, "sites": [["K", "2b", 0, 0, 0], ["Li", "2c", "1/3", "2/3", 0.25], ["Re", "2d", "2/3", "1/3", 0.25], ["Br", "12i", 0.023, 0.3794, 0.6489]]}}, "notes_on_the_results": {"notes": ["Through its 6 Br, Li shares edges with 3 Re. Through its 6 Br, Re shares edges with 3 Li. That count leaves out K.", "Its band edges weren't searched for again with spin–orbit coupling, so its gap with that may be too wide."], "on_the_method": {"known_error": "On compounds with a large volume per atom in our tests, it missed measured formation enthalpies by 0.06 eV per atom and volumes by 1.7% on average. Its competing phases and elements may have used any of our builds. Put on one zero, their energies agreed within 0.13 meV per atom in nine of ten, but about one magnetic run in fifty ended in another state."}}, "run_times": {"relaxation_and_ground_state": ["The learned potential PET-MAD, first guess at the structure, which DFT may not use (18 atoms): 16 s on 4 vCPUs (AMD EPYC).", "r²SCAN+rVV10 single point, 6 runs (18 atoms): from 7 s (12 k-points, light settings) to 25 s (32 k-points, spin-polarised, light settings) on 4 vCPUs (Intel Xeon), summing to 1.7 min.", "r²SCAN+rVV10 single point, 7 runs (spin-polarised): from 7 s (36 atoms, 6 k-points, light settings) to 89 s (36 atoms, 54 k-points) on 16 vCPUs (Intel Xeon), summing to 2.9 min.", "r²SCAN+rVV10 relaxation, 2 runs (18 atoms, 32 k-points, spin-polarised): 8 s (6 steps) and 15 s (2 steps) on 16 vCPUs.", "r²SCAN+rVV10 single point with band energies, 3 runs (36 atoms, spin-polarised): from 34 s (6 k-points, bands at 10 k-points) to 3.1 min (54 k-points, bands at 63 k-points) on 16 vCPUs, summing to 4.3 min.", "r²SCAN+rVV10+SOC single point with band energies (36 atoms, 6 k-points, bands at 10 k-points): 68 s on 16 vCPUs (Intel Xeon).", "Together these used 2.4 vCPU-hours."]}}